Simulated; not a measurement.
{"formula": "AgFeF4", "space_group": "Pmna", "property": "electronic permittivity and Born charges", "method": {"name": "HSE06 perturbation theory, with the ions held, on the structure from r²SCAN+U (U = 2.5 eV on Fe), in its magnetic order", "program": "dft", "known_error": "In our tests of HSE06 on 15 magnetic insulators, beside four in which it gave no value or didn't finish, the electronic permittivity was typically 6% from the measured one, and no crystal's mean error was much over 10%, except in two compounds of Eu, whose values were 20 and 51% too high."}, "notes": ["The indices and the reflectance, at normal incidence, hold well below the gap and above the vibrations, and the polarisability is by Clausius and Mossotti's relation. A single permittivity is a mean over directions, and the single index and the reflectance follow from the mean electronic permittivity. The principal indices are listed lowest first, and the birefringence is their spread.", "Tensors have x along a and y in the plane of a and b, and a Born tensor is that of the atom at its site's listed position, with a row for each direction of the field. An element's sites are numbered in the structure's order.", "The remaining notes are on the crystal's structure and ground state.", "In our tests on five chlorides and bromides, the gap in r²SCAN with a U was up to 1.5 eV too narrow. We have tested no fluoride, whose gap may be several eV too narrow.", "r²SCAN+U can choose the wrong magnetic order, or give one to a crystal that really has none."], "caution": "Some of these results are doubtful; see the notes after them.", "values": {"electronic_permittivity": 2.76, "refractive_index": 1.66, "principal_refractive_indices": [1.617, 1.675, 1.69], "birefringence": 0.073, "reflectance_below_the_gap": 0.062, "electronic_polarisability_Å3_per_formula_unit": 7.16, "electronic_permittivity_tensor": [[2.61, 0, 0], [0, 2.86, 0], [0, 0, 2.8]], "born_charges_e": [{"site": "Ag", "mean": 1.32, "tensor": [[1.15, 0, 0], [0, 1.39, -0.36], [0, -0.24, 1.42]]}, {"site": "Fe", "mean": 3.69, "tensor": [[3.58, 0, 0], [0, 3.68, 0.17], [0, 0.15, 3.81]]}, {"site": "F1", "mean": -1.29, "tensor": [[-1.52, 0, 0.74], [0, -0.89, 0], [0.71, 0, -1.46]]}, {"site": "F2", "mean": -1.21, "tensor": [[-0.84, 0, 0], [0, -1.64, 0.51], [0, 0.61, -1.16]]}]}, "structure": {"cell": {"a": 5.394, "b": 5.821, "c": 5.167}, "sites": [["Ag", "2a", 0, 0, 0], ["Fe", "2c", 0.5, 0.5, 0], ["F", "4g", 0.25, 0.3941, 0.25], ["F", "4h", 0, 0.2029, 0.6435]], "relaxed_in": "r²SCAN+U (U = 2.5 eV on Fe)", "starting_structure": "a calculated one from the Open Quantum Materials Database"}, "ground_state": {"method": "r²SCAN+U", "program": "dft", "energy_above_hull_meV_per_atom": 28, "magnetic_order": "antiferromagnetic"}, "notes_on_the_results": {"notes": ["The structure's stability wasn't tested in HSE06. In r²SCAN+U a vibration at Γ is imaginary, at 62i cm⁻¹."]}, "run_times": {"this_property": ["HSE06 single point (12 atoms, 36 k-points, spin-polarised): 28 s on 16 vCPUs (Intel Xeon).", "HSE06 DFPT permittivity and Born charges with their ground state (12 atoms, 36 k-points, further k-points of its own for the field's response, spin-polarised): 6.6 min on 16 vCPUs (Intel Xeon).", "Together these used 1.9 vCPU-hours."]}}